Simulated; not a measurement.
{"formula": "GaBO3", "space_group": "R-3c", "property": "formation and cohesive energy", "units": {"formation energy": "eV per atom", "cohesive energy": "eV per atom"}, "notes": ["The measured volume is a single paper's, mostly at room temperature, and other papers' can differ from it by 1 or 2%.", "These energies are for 0 K, without zero-point motion, and without spin–orbit coupling unless their method names it.", "The starting structure is a measured one from the Crystallography Open Database, with 10 atoms in the primitive cell.", "A method without structure_from relaxed the crystal itself. Its time sums all of its runs on this crystal, with any search of magnetic orders. A method with structure_from starts from that ground state, whose runs its time leaves out, and so does one with relaxed_again_from, which then relaxes the crystal by its own method. Runs on elements and free atoms, which many crystals share, are mostly left out too. Machines differ, so like runs' times can differ severalfold. K-points are counted before symmetry."], "calculated": {"the local density approximation": [{"method": "LDA", "program": "our DFT code", "notes": ["Its PAW files were made for PBE, and in tests two programs' LDA formation energies typically differed by 0.01 eV per atom, and by 0.02 in oxides."], "values": {"formation energy": -2.465}, "volume_above_measured_percent": -2.3, "vCPU_hours": 0.038, "longest_run": "Our DFT code, LDA relaxation (10 atoms, 100 k-points, 7 steps): 9 s on 4 vCPUs (Intel Xeon)"}], "GGAs": [{"method": "BLYP", "program": "our DFT code", "values": {"formation energy": -2.138}, "volume_above_measured_percent": 7.3, "vCPU_hours": 0.044, "longest_run": "Our DFT code, BLYP relaxation (10 atoms, 100 k-points, 6 steps): 9 s on 4 vCPUs (Intel Xeon)"}, {"method": "PBE", "program": "VASP 6.6.1", "values": {"formation energy": -2.087}, "volume_above_measured_percent": 4.6}, {"method": "PBE", "program": "our DFT code", "values": {"formation energy": -2.092}, "volume_above_measured_percent": 4.5, "vCPU_hours": 0.043, "longest_run": "Our DFT code, PBE single point (10 atoms, 448 k-points): 10 s on 4 vCPUs (Intel Xeon)"}, {"method": "PBEsol", "program": "our DFT code", "values": {"formation energy": -2.2}, "volume_above_measured_percent": 0.8, "vCPU_hours": 0.046, "longest_run": "Our DFT code, PBEsol single point with band energies (10 atoms, 100 k-points, bands at 90 k-points): 11 s on 4 vCPUs (Intel Xeon)"}, {"method": "PBEsol", "program": "VASP 6.6.1", "values": {"formation energy": -2.196}, "volume_above_measured_percent": 1.1}, {"method": "revPBE", "program": "our DFT code", "values": {"formation energy": -1.937}, "volume_above_measured_percent": 6.7, "vCPU_hours": 0.051, "longest_run": "Our DFT code, revPBE single point (10 atoms, 448 k-points): 10 s on 4 vCPUs (Intel Xeon)"}, {"method": "RPBE", "program": "our DFT code", "values": {"formation energy": -1.923}, "volume_above_measured_percent": 7.5, "vCPU_hours": 0.049, "longest_run": "Our DFT code, RPBE single point with band energies (10 atoms, 100 k-points, bands at 90 k-points): 10 s on 4 vCPUs (Intel Xeon)"}], "GGAs with dispersion forces": [{"method": "BEEF-vdW", "program": "VASP 6.6.1", "values": {"formation energy": -2.087}, "volume_above_measured_percent": 5.4}, {"method": "optB86b-vdW", "program": "VASP 6.6.1", "values": {"formation energy": -2.266}, "volume_above_measured_percent": 2.5}, {"method": "optB88-vdW", "program": "VASP 6.6.1", "values": {"formation energy": -2.321}, "volume_above_measured_percent": 3.3}, {"method": "PBE+D3", "program": "our DFT code", "values": {"formation energy": -2.16}, "volume_above_measured_percent": 2.9, "vCPU_hours": 0.044, "longest_run": "Our DFT code, PBE+D3 single point (10 atoms, 448 k-points): 10 s on 4 vCPUs (Intel Xeon)"}, {"method": "rev-vdW-DF2", "program": "VASP 6.6.1", "values": {"formation energy": -2.252}, "volume_above_measured_percent": 2.7}, {"method": "revPBE+D3", "program": "our DFT code", "values": {"formation energy": -2.075}, "volume_above_measured_percent": 3.4, "vCPU_hours": 0.047, "longest_run": "Our DFT code, revPBE+D3 relaxation (10 atoms, 100 k-points, 7 steps): 9 s on 4 vCPUs (Intel Xeon)"}, {"method": "rVV10", "program": "VASP 6.6.1", "values": {"formation energy": -2.25}, "volume_above_measured_percent": 5.4}, {"method": "vdW-DF-cx", "program": "VASP 6.6.1", "values": {"formation energy": -2.224}, "volume_above_measured_percent": 1.7}, {"method": "vdW-DF2", "program": "VASP 6.6.1", "values": {"formation energy": -2.268}, "volume_above_measured_percent": 9.2}, {"method": "vdW-DF3-opt2", "program": "VASP 6.6.1", "values": {"formation energy": -2.286}, "volume_above_measured_percent": 2.2}], "meta-GGAs": [{"method": "LAK", "program": "VASP 6.6.1", "values": {"formation energy": -2.359}, "volume_above_measured_percent": 3.0}, {"method": "MS2", "program": "VASP 6.6.1", "values": {"formation energy": -2.172}, "volume_above_measured_percent": 0.8}, {"method": "revTPSS", "program": "VASP 6.6.1", "notes": ["In our tests this functional took one or more elements, which it isn't run on, to energies that seem too low by over 0.1 eV per atom. A compound could do the same."], "values": {"formation energy": -2.145}, "volume_above_measured_percent": 2.1}, {"method": "r²SCAN", "program": "our DFT code", "values": {"formation energy": -2.343, "cohesive energy": 5.85}, "volume_above_measured_percent": 0.4, "vCPU_hours": 0.05, "longest_run": "Our DFT code, r²SCAN single point (10 atoms, 448 k-points): 15 s on 4 vCPUs (AMD EPYC 7571)"}, {"method": "r²SCAN", "program": "VASP 6.6.1", "values": {"formation energy": -2.332, "cohesive energy": 5.82}, "volume_above_measured_percent": 0.8}, {"method": "r²SCAN", "program": "ABINIT 10.8.3", "notes": ["With this program's PAW files, the formation energies of some oxides, nitrides and fluorides lay 0.04 to 0.07 eV per atom from another program's in tests."], "values": {"formation energy": -2.328}, "volume_above_measured_percent": 0.7}, {"method": "r²SCAN+D3", "program": "our DFT code", "values": {"formation energy": -2.376}, "volume_above_measured_percent": -0.2, "vCPU_hours": 0.046, "longest_run": "Our DFT code, r²SCAN+D3 single point (10 atoms, 448 k-points): 10 s on 4 vCPUs (Intel Xeon)"}, {"method": "r²SCAN+D4", "program": "our DFT code", "values": {"formation energy": -2.388}, "volume_above_measured_percent": -0.3, "vCPU_hours": 0.043, "longest_run": "Our DFT code, r²SCAN+D4 single point (10 atoms, 100 k-points, spin-polarised): 10 s on 4 vCPUs (Intel Xeon)"}, {"method": "r²SCAN+rVV10", "program": "our DFT code", "values": {"formation energy": -2.404, "cohesive energy": 5.98}, "volume_above_measured_percent": -0.3, "vCPU_hours": 0.051, "longest_run": "Our DFT code, r²SCAN+rVV10 single point with band energies (10 atoms, 100 k-points, bands at 90 k-points): 13 s on 4 vCPUs (Intel Xeon)"}], "hybrid functionals": [{"method": "B3LYP", "program": "our DFT code", "values": {"formation energy": -2.297}, "volume_above_measured_percent": 3.0, "vCPU_hours": 0.22, "longest_run": "Our DFT code, B3LYP relaxation (10 atoms, 50 k-points, 6 steps): 24 s on 16 vCPUs (Intel Xeon)"}, {"method": "HSE06", "program": "our DFT code", "values": {"formation energy": -2.227}, "volume_above_measured_percent": 0.5, "vCPU_hours": 0.17, "longest_run": "Our DFT code, HSE06 relaxation (10 atoms, 50 k-points, 5 steps): 16 s on 16 vCPUs (Intel Xeon)"}, {"method": "HSE06", "program": "VASP 6.6.1", "values": {"formation energy": -2.218}, "volume_above_measured_percent": 0.8}, {"method": "HSE06+D3", "program": "our DFT code", "values": {"formation energy": -2.284}, "volume_above_measured_percent": -0.7, "vCPU_hours": 0.29, "longest_run": "Our DFT code, HSE06+D3 relaxation (10 atoms, 50 k-points, 7 steps): 37 s on 16 vCPUs (Intel Xeon)"}, {"method": "HSEsol", "program": "our DFT code", "values": {"formation energy": -2.321}, "volume_above_measured_percent": -1.9, "vCPU_hours": 0.5, "longest_run": "Our DFT code, HSEsol relaxation (10 atoms, 50 k-points, 5 steps): 83 s on 16 vCPUs (AMD EPYC)"}, {"method": "PBE0", "program": "our DFT code", "values": {"formation energy": -2.236}, "volume_above_measured_percent": 0.4, "vCPU_hours": 0.23, "longest_run": "Our DFT code, PBE0 relaxation (10 atoms, 50 k-points, 4 steps): 21 s on 16 vCPUs (Intel Xeon)"}, {"method": "r²SCAN0", "program": "our DFT code", "values": {"formation energy": -2.409}, "volume_above_measured_percent": -1.6, "vCPU_hours": 0.3, "longest_run": "Our DFT code, r²SCAN0 single point with band energies (10 atoms, 4×4×4 k-mesh, bands at 1 k-point): 28 s on 16 vCPUs (Intel Xeon)"}, {"method": "r²SCANh", "program": "our DFT code", "values": {"formation energy": -2.37}, "volume_above_measured_percent": -0.4, "vCPU_hours": 0.3, "longest_run": "Our DFT code, r²SCANh relaxation (10 atoms, 50 k-points, 6 steps): 40 s on 16 vCPUs (Intel Xeon)"}]}, "without_a_value": [{"methods": ["AM05 in VASP"], "why": "It ran, and gave no value of this that we count. Its report says: Elemental O couldn't be calculated in AM05, so there is no formation energy."}, {"methods": ["SCAN in VASP"], "why": "It gave no result. The electrons did not reach self-consistency."}, {"methods": ["r²SCAN-L in VASP"], "why": "Our set-up doesn't run it."}, {"methods": ["OFR2 in VASP"], "why": "Our set-up doesn't run it."}]}